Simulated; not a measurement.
{"formula": "MgZr4Cu", "space_group": "P4/mmm", "property": "Bader charges", "method": {"name": "r²SCAN, with Bader's analysis of the density", "program": "our DFT code", "known_error": "In our tests on over 100 crystals, our DFT code's and VASP's mean charges of an element differed by 0.01 e in the median, and by about 0.3 e at most, in perchlorates, where our DFT code's match a calculation with all the electrons."}, "notes": ["Sites are numbered by element in the order of the structure's list, and are given only where an element's atoms differ by 0.05 e or more.", "A Bader charge is not an oxidation state: in a salt it's usually smaller, and in an alloy it also counts how the atoms share the space.", "Our own script averages the atoms' charges, and gives any maximum of the density on a bond between two like atoms of a non-metal or metalloid to those atoms.", "Electrons between the atoms, as in an electride, count as an atom's unless the density has a maximum there."], "structure": {"cell": {"a": 3.167, "c": 12.723}, "sites": [["Mg", "1a", 0, 0, 0], ["Zr", "2g", 0, 0, 0.3633], ["Zr", "2h", 0.5, 0.5, 0.1899], ["Cu", "1d", 0.5, 0.5, 0.5]], "relaxed_in": "r²SCAN", "starting_structure": "a calculated one from the Alexandria database"}, "values": {"mean_charges_e": {"Mg": 1.0, "Zr": 0.07, "Cu": -1.28}, "charges_of_unlike_sites_e": {"Zr1": 0.73, "Zr2": -0.59}, "mean_basin_volumes_Å3": {"Mg": 11.4, "Zr": 24.2, "Cu": 19.5}}, "ground_state": {"method": "r²SCAN", "program": "our DFT code", "energy_above_hull_meV_per_atom": 12, "magnetic_order": "none"}, "run_times": {"this_property": ["Our DFT code, r²SCAN single point with Bader charges (6 atoms, 676 k-points): 24 s on 4 vCPUs (AMD EPYC)."]}}